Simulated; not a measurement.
{"formula": "RaSiAs2", "space_group": "I-42d", "property": "electric field gradients and quadrupole couplings", "method": {"name": "r²SCAN+rVV10", "program": "dft", "known_error": "In our tests on 74 crystals, 83 quadrupole couplings of various elements lay typically 10% from the measured ones, and within 25% four times in five, though small ones can be far off."}, "notes": ["The gradients are for atoms at rest. Vzz is the tensor's principal value of largest size. A coupling is the size of eQVzz/h, for the isotope's tabulated quadrupole moment Q (Stone, IAEA, INDC(NDS)-0833, 2021).", "We haven't compared a gradient at Ra with measurement, so the known error doesn't cover it.", "The values leave out spin–orbit coupling.", "The remaining notes are on the crystal's structure and ground state.", "Nearly all the compounds of Ra from which the hull is built are copies of like elements' compounds, so a missing competing phase is likelier than usual."], "caution": "The crystal's structure or ground state is in some doubt; see the notes after the results.", "values": {"sites": {"Ra": {"Vzz_1e21_V_per_m2": 5.84, "asymmetry": 0.0}, "Si": {"Vzz_1e21_V_per_m2": 2.08, "asymmetry": 0.0}, "As": {"Vzz_1e21_V_per_m2": 15.5, "asymmetry": 0.75, "Vzz_axis": "at 28° to its shortest bond (to Si)", "isotope": "75As", "quadrupole_coupling_size_MHz": 116, "highest_NQR_line_MHz": 63.4}}}, "structure": {"cell": {"a": 7.439, "c": 8.077}, "sites": [["Ra", "4a", 0, 0, 0], ["Si", "4b", 0, 0, 0.5], ["As", "8d", 0.3552, 0.25, 0.125]], "relaxed_in": "r²SCAN+rVV10", "starting_structure": "a guess, made by putting other elements into another crystal's structure, with its cell estimated from like compounds, by learned potentials and a fit to DFT's volumes"}, "ground_state": {"method": "r²SCAN+rVV10", "program": "dft", "energy_above_hull_meV_per_atom": 8, "magnetic_order": "none"}, "notes_on_the_results": {"notes": ["By Löwdin's projections, As's p orbital along the axis of Vzz holds 1.03 electrons, and the two across it 1.37 each on average. These counts move charge from anions to cations, so they compare only between sites with like neighbours, and to about 0.03 electron. In our tests such counts followed large changes of a gradient, but not always those of about 10%.", "The remaining notes are on the crystal's structure and ground state.", "At its size, the gap in r²SCAN+rVV10 is typically 20 to 40% too narrow, by our tests, and can be under half the real one."]}, "run_times": {"this_property": ["r²SCAN+rVV10 single point with electric field gradients (8 atoms, 192 k-points): 32 s on 4 vCPUs (Intel Xeon).", "r²SCAN+rVV10 single point (8 atoms, 192 k-points): 38 s on 4 vCPUs (Intel Xeon).", "Together these used 4.7 vCPU-minutes."]}}